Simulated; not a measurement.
{"formula": "Zr5Al2Sn", "space_group": "I4/mcm", "property": "electric field gradients and quadrupole couplings", "method": {"name": "r²SCAN", "program": "dft", "known_error": "In our tests on 74 crystals, none a known magnet or with a U, 83 quadrupole couplings lay typically 10% from the measured ones, but small ones can be far off, and in four salts with nearly degenerate d orbitals Fe's Mössbauer splittings were mostly 1.6 to 3 times too large."}, "notes": ["The gradients are for atoms at rest. Vzz is the tensor's principal value of largest size. A coupling is the size of eQVzz/h, for the isotope's tabulated quadrupole moment Q (Stone, IAEA, INDC(NDS)-0833, 2021). A site's number counts its element's sites in the structure's order.", "Spin–orbit coupling is left out, which can move the gradients at and beside Sn. In our tests it moved some heavy elements' by next to nothing, and Bi's in Bi₂Se₃ by over half.", "The remaining notes are on the crystal's structure and ground state.", "r²SCAN can give a metal moments that are too large, or that the real one lacks, and can choose the wrong order."], "caution": "Some of these results are doubtful; see the notes after them.", "values": {"sites": {"Zr1": {"Vzz_1e21_V_per_m2": 11.1, "asymmetry": 0.19, "isotope": "91Zr", "quadrupole_coupling_size_MHz": 47.1, "highest_NQR_line_MHz": 14.0}, "Zr2": {"Vzz_1e21_V_per_m2": 3.24, "asymmetry": 0.93, "isotope": "91Zr", "quadrupole_coupling_size_MHz": 13.8, "highest_NQR_line_MHz": 3.69}, "Al": {"Vzz_1e21_V_per_m2": -2.18, "asymmetry": 0.04, "Vzz_axis": "at right angles to c", "isotope": "27Al", "quadrupole_coupling_size_MHz": 7.74, "highest_NQR_line_MHz": 2.32}, "Sn": {"Vzz_1e21_V_per_m2": 0.84, "asymmetry": 0.19}}}, "structure": {"cell": {"a": 7.416, "c": 12.484}, "sites": [["Zr", "4c", 0, 0, 0], ["Zr", "16l", 0.1606, 0.6606, 0.1512], ["Al", "8h", 0.3678, 0.8678, 0], ["Sn", "4a", 0, 0, 0.25]], "relaxed_in": "r²SCAN", "starting_structure": "a calculated one from the Alexandria database"}, "ground_state": {"method": "r²SCAN", "program": "dft", "energy_above_hull_meV_per_atom": 50, "magnetic_order": "ferromagnetic", "kind_of_order_is_decided_in_this_method": false}, "notes_on_the_results": {"notes": ["By Löwdin's projections, Al's p orbital along the axis of Vzz holds 0.93 electrons, and the two across it 0.81 each on average. These counts move charge from anions to cations, so they compare only between sites with like neighbours, and to about 0.03 electron. In our tests an imbalance of under 0.2 electron followed the gradient poorly.", "At Zr1, Zr2 and Sn, a coarser mesh of k-points may change the gradient by up to a quarter, or by 0.04 × 10²¹ V/m² where it is small.", "The gradients are those of the magnetic state, whose order, uneven filling of the orbitals or slight distortion can give a site a gradient or an asymmetry that the structure's symmetry forbids. Where it makes a site's atoms differ, the largest is given. Vzz runs from −2.18 to +0.54 at Al and from −1.85 to +3.24 at Zr2. An NQR line leaves out the hyperfine field of that order, which would split it.", "Where the asymmetry is near 1, Vzz's sign and axis say little.", "The remaining notes are on the crystal's structure and ground state.", "The magnetic order is undecided, since the lowest states are too close to rank with confidence.", "In its magnetic order, a distortion strains the crystal by up to 0.3% and shifts atoms by up to 0.09 Å, which is averaged out in the structure that is given."]}, "run_times": {"this_property": ["r²SCAN single point with electric field gradients, 2 runs (16 atoms, spin-polarised): 76 s (245 k-points) and 2.1 min (576 k-points) on 16 vCPUs (AMD EPYC).", "r²SCAN single point (16 atoms, 256 k-points, spin-polarised): 1.9 min on 16 vCPUs (AMD EPYC).", "Together these used 83 vCPU-minutes."]}}